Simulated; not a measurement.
{"material": "amorphous SiO₂/largely crystalline HfO₂ with an oxide layer of 50% Mo and 50% Yb", "family": "dipole layers between amorphous silica and largely crystalline hafnia", "design": {"dopant": "Yb", "codopant": "Mo", "share": 50}, "added_cations_1e14_per_cm2": {"Mo": 3.63, "Yb": 3.63}, "method": "Learned potentials made this structure. NEP89 quenched the two films, and PET-MAD relaxed them, and then, with every mass set to 25 u, melted the middle of the stack at 5000 K, held it at 3200 K for 4.5 ps, cooled it to 1400 K in 9 ps and then to 100 K, and relaxed it. r²SCAN in VASP at 420 eV (PAW, Γ point, dipole correction) then relaxed it for up to 12 steps, towards 0.12 eV/Å. Atoms tagged 0 stayed where the potentials put them, and those tagged 2 moved as one body. A threshold shift is the vacuum step of a blank, which is the same stack with a layer of HfO₂, less this stack's. The learned potential is poor for open 4f shells, so it melted Lu in place of Yb, and only the DFT relaxation tells the two apart. There Yb is trivalent, with its 4f electrons held in the core, so their levels are left out of the gap. Our DFT code has no PAW file of Eu, Gd or Yb with 4f in the core, so VASP calculated these cells. The undoped ones are our DFT code's.", "check_against_measurements": "This method missed its check: for six elements, differences between mean shifts were 0.32 V off, where 0.25 was allowed and predicting no change gives 0.44. That supports a large change's direction, and not its size. The other quantities are unchecked. No measured shift was compared for Mo. No measured shift was compared for Yb.", "limits": "There is no silicon channel, gate metal or fixed charge, and the layer was put at the interface by hand. The potentials have no explicit long-range electrostatics. PET-MAD's energies favour large dipoles more than r²SCAN's do, so it probably exaggerates differences between layers. The slab's free faces can set its gap. The melt's height is fixed by an assumed volume for each oxide, which the added thickness mostly repeats.", "note": "This is one small glass. Its step scatters from glass to glass by 0.6 to 1.2 V, depending on the layer, so only the mean of many is a prediction. A state's shares are of its weight inside VASP's PAW spheres, and another division would give other shares.", "zero_of_the_shifts": "The blank only adds HfO₂ to HfO₂, which should shift nothing, yet its vacuum step lies 0.26 ± 0.05 V from that of the stack with no layer, for an unknown cause. So the zero of these shifts is unsure by about that much, and those from the blank were mostly more negative than the measured ones. This layer's mean shift is negative from the blank and positive from the stack with no layer, so the calculation doesn't show which way it moves a threshold.", "threshold_shift_of_all_cells_V": {"mean": -0.118, "standard_error": 0.078, "cells": 128, "mean_from_the_stack_with_no_layer": 0.147}, "r2SCAN": {"vacuum_step_hafnia_less_silica_eV": 0.001, "slab_gap_eV": 1.779, "highest_filled_state_shares": {"O": 0.9, "Si": 0.0, "Hf": 0.1, "Mo": 0.0, "Yb": 0.0}, "lowest_empty_state_shares": {"O": 0.2, "Si": 0.01, "Hf": 0.04, "Mo": 0.73, "Yb": 0.02}, "threshold_shift_V": -1.383, "largest_force_left_eV_per_angstrom": 0.156, "dopants": {"Mo": {"effective_coordination_number": 4.21, "oxygen_bond_angstrom": 1.81, "share_of_its_oxygens_on_Si": 0.22, "share_of_its_oxygens_on_Hf": 0.44}, "Yb": {"effective_coordination_number": 4.73, "oxygen_bond_angstrom": 2.177, "share_of_its_oxygens_on_Si": 0.72, "share_of_its_oxygens_on_Hf": 0.11}}, "Si_O_Si_bridges": 39, "oxygens_on_one_Si": 18, "O_O_bonds": 0}, "structure_from_the_learned_potentials": {"cell_angstrom": [10.5, 10.5, 30.0], "elements": "O O O O O O O O Si O Si O O O Si O Si O O Si O Si O O Si Si Si O O O Si O O O Si O Si O O O Si O O O O O O O O Si Si Si Si O Si O O O O Si O O Si O Si O Si O O O Si Si Hf O O Hf Hf O O O O Hf O O O O O Hf O Hf O O O O Hf O O Hf O Hf O Hf O O O O O O Hf O O O O Hf Hf Hf O Hf O O Hf O O O Hf O Hf O O O Hf Hf O O Hf O Hf O O O Hf O Hf O O O O O O Mo O O O O O O O O O O O O Yb Mo O Yb Yb Mo Yb Mo", "tags": "00101010110110110010100000011110010101010110100010100010111100111010101121212222121221211112112121121212221122221211212211212212212211211112121111111111111111111111111111", "positions_angstrom": [[5.346, 7.885, 5.577], [6.791, 5.822, 5.978], [4.45, 4.451, 10.724], [0.037, 2.566, 6.793], [6.162, 2.794, 11.454], [3.437, 4.273, 8.212], [8.851, 6.569, 12.453], [1.665, 0.792, 5.825], [2.944, 4.499, 11.312], [6.165, 0.503, 10.249], [1.586, 2.216, 6.587], [7.029, 4.811, 9.765], [2.449, 8.562, 11.881], [2.336, 8.826, 7.323], [7.251, 10.212, 9.402], [9.202, 1.078, 12.315], [7.77, 0.373, 6.426], [4.191, 5.452, 5.953], [6.154, 5.606, 12.124], [1.474, 7.513, 7.8], [4.323, 0.958, 12.042], [8.383, 5.905, 6.247], [7.542, 0.557, 8.021], [5.347, 9.317, 7.773], [9.937, 8.491, 6.037], [5.214, 8.133, 8.888], [2.143, 9.734, 5.962], [8.105, 9.222, 12.428], [10.029, 8.428, 16.674], [4.192, 7.962, 10.107], [1.226, 9.156, 12.797], [5.153, 6.782, 7.973], [8.458, 3.424, 8.112], [8.319, 3.991, 12.203], [2.932, 2.97, 9.027], [2.007, 7.304, 16.647], [5.375, 6.476, 6.376], [7.98, 8.5, 14.904], [8.534, 5.994, 7.872], [2.596, 6.071, 11.317], [9.028, 3.075, 6.614], [6.759, 0.431, 14.017], [9.572, 5.145, 10.161], [8.937, 9.77, 6.126], [1.758, 0.114, 13.363], [9.098, 7.178, 5.5], [3.725, 9.862, 5.521], [1.899, 6.135, 7.02], [8.702, 10.102, 10.08], [8.52, 4.809, 8.982], [6.064, 4.415, 11.059], [2.922, 4.879, 6.781], [5.168, 9.394, 6.145], [10.449, 7.977, 7.491], [7.196, 9.393, 13.823], [0.84, 8.941, 5.258], [6.672, 8.547, 9.636], [0.104, 9.405, 11.659], [0.722, 8.264, 14.024], [9.202, 10.173, 11.625], [6.382, 10.398, 5.712], [2.355, 1.893, 7.973], [2.696, 7.522, 10.674], [4.195, 2.106, 9.625], [5.135, 1.617, 10.85], [8.192, 1.866, 5.918], [1.704, 0.745, 14.885], [2.261, 3.598, 5.989], [1.704, 7.472, 9.394], [8.988, 4.465, 5.762], [8.37, 6.033, 17.703], [9.345, 5.129, 11.811], [3.967, 2.454, 24.317], [4.189, 7.786, 20.876], [2.678, 4.207, 24.687], [5.58, 7.823, 19.388], [1.301, 4.206, 23.217], [0.179, 9.456, 22.921], [7.959, 5.949, 22.726], [7.953, 9.451, 22.726], [7.463, 2.63, 15.507], [3.963, 9.454, 24.318], [6.807, 0.666, 21.077], [5.432, 5.955, 22.919], [5.118, 7.704, 24.738], [9.389, 4.27, 20.854], [2.705, 9.454, 22.734], [5.596, 4.14, 19.343], [7.278, 5.4, 18.792], [0.348, 4.168, 19.384], [6.887, 2.416, 19.185], [7.923, 7.703, 24.678], [7.565, 7.542, 17.708], [6.82, 4.249, 21.057], [1.3, 7.707, 23.219], [6.801, 7.615, 20.964], [2.672, 0.704, 24.689], [2.888, 9.398, 20.549], [9.281, 7.752, 20.751], [3.969, 5.954, 24.315], [9.386, 0.711, 20.907], [6.552, 4.206, 23.212], [4.048, 0.653, 20.826], [10.364, 7.707, 24.742], [5.119, 4.205, 24.74], [2.675, 7.707, 24.69], [1.724, 7.712, 21.031], [1.57, 4.277, 21.064], [9.212, 9.454, 24.31], [2.709, 5.958, 22.734], [0.181, 2.456, 22.921], [5.428, 9.456, 22.922], [4.106, 4.26, 20.821], [9.214, 2.455, 24.311], [5.553, 0.74, 19.395], [0.354, 0.868, 19.471], [5.115, 0.705, 24.742], [3.04, 2.493, 20.641], [7.922, 0.707, 24.675], [10.362, 0.705, 24.739], [1.495, 9.239, 16.772], [7.033, 9.535, 19.032], [7.925, 4.207, 24.688], [3.31, 4.731, 16.503], [6.545, 0.706, 23.21], [7.956, 2.463, 22.727], [8.317, 9.462, 20.677], [0.184, 5.957, 22.926], [10.366, 4.204, 24.741], [1.984, 5.636, 18.903], [1.298, 0.706, 23.217], [9.213, 5.953, 24.313], [9.516, 9.859, 18.8], [1.634, 2.46, 19.199], [6.548, 7.706, 23.209], [1.686, 9.848, 18.664], [3.051, 6.058, 20.647], [4.422, 9.419, 19.005], [1.542, 0.601, 21.066], [2.707, 2.452, 22.735], [8.348, 5.997, 20.637], [5.429, 2.456, 22.921], [8.224, 2.492, 20.625], [9.654, 2.488, 19.099], [0.328, 4.817, 12.44], [2.93, 10.318, 15.564], [8.029, 0.032, 16.554], [2.062, 3.576, 10.253], [4.681, 6.058, 19.093], [1.065, 3.87, 13.907], [1.099, 5.283, 14.968], [9.617, 5.886, 18.783], [2.663, 3.901, 12.791], [0.643, 4.251, 17.257], [5.811, 8.675, 13.29], [5.685, 0.939, 17.252], [1.912, 2.345, 14.725], [4.404, 2.45, 19.135], [10.012, 3.125, 14.177], [4.77, 2.112, 14.884], [0.522, 0.302, 15.881], [8.769, 5.78, 16.194], [4.564, 0.161, 13.87], [8.514, 9.197, 17.418], [5.593, 3.855, 17.185], [8.018, 2.346, 13.401], [9.541, 7.081, 14.645], [1.916, 5.481, 17.037], [6.879, 7.451, 11.78], [5.88, 2.392, 16.241]]}, "structure_after_r2SCAN": {"cell_angstrom": [10.5, 10.5, 30.0], "elements": "O O O O O O O O Si O Si O O O Si O Si O O Si O Si O O Si Si Si O O O Si O O O Si O Si O O O Si O O O O O O O O Si Si Si Si O Si O O O O Si O O Si O Si O Si O O O Si Si Hf O O Hf Hf O O O O Hf O O O O O Hf O Hf O O O O Hf O O Hf O Hf O Hf O O O O O O Hf O O O O Hf Hf Hf O Hf O O Hf O O O Hf O Hf O O O Hf Hf O O Hf O Hf O O O Hf O Hf O O O O O O Mo O O O O O O O O O O O O Yb Mo O Yb Yb Mo Yb Mo", "tags": "00101010110110110010100000011110010101010110100010100010111100111010101121212222121221211112112121121212221122221211212211212212212211211112121111111111111111111111111111", "positions_angstrom": [[5.346, 7.885, 5.577], [6.791, 5.822, 5.978], [4.487, 4.547, 10.662], [0.037, 2.566, 6.793], [6.173, 2.848, 11.418], [3.437, 4.273, 8.212], [8.981, 6.608, 12.358], [1.665, 0.792, 5.825], [2.982, 4.582, 11.256], [6.214, 0.541, 10.232], [1.586, 2.216, 6.587], [7.052, 4.853, 9.76], [2.55, 8.708, 11.809], [2.336, 8.826, 7.323], [7.263, 10.203, 9.391], [9.253, 1.151, 12.098], [7.77, 0.373, 6.426], [4.191, 5.452, 5.953], [6.203, 5.658, 12.113], [1.474, 7.513, 7.8], [4.454, 0.919, 12.083], [8.383, 5.905, 6.247], [7.542, 0.557, 8.021], [5.347, 9.317, 7.773], [9.937, 8.491, 6.037], [5.214, 8.133, 8.888], [2.143, 9.734, 5.962], [8.311, 9.228, 12.425], [10.358, 8.351, 16.407], [4.197, 7.98, 10.084], [1.342, 9.357, 12.695], [5.153, 6.782, 7.973], [8.458, 3.424, 8.112], [8.388, 4.053, 12.124], [2.932, 2.97, 9.027], [2.439, 7.348, 16.347], [5.375, 6.476, 6.376], [8.266, 8.594, 14.942], [8.534, 5.994, 7.872], [2.637, 6.153, 11.342], [9.028, 3.075, 6.614], [7.067, 0.493, 13.984], [9.641, 5.148, 10.086], [8.937, 9.77, 6.126], [1.662, 0.378, 13.209], [9.098, 7.178, 5.5], [3.725, 9.862, 5.521], [1.899, 6.135, 7.02], [8.725, 10.029, 10.016], [8.52, 4.809, 8.982], [6.085, 4.467, 11.048], [2.922, 4.879, 6.781], [5.168, 9.394, 6.145], [10.449, 7.977, 7.491], [7.46, 9.446, 13.834], [0.84, 8.941, 5.258], [6.669, 8.558, 9.633], [0.217, 9.46, 11.536], [0.958, 8.467, 13.968], [9.304, 10.202, 11.518], [6.382, 10.398, 5.712], [2.355, 1.893, 7.973], [2.71, 7.59, 10.665], [4.173, 2.108, 9.677], [5.176, 1.632, 10.864], [8.192, 1.866, 5.918], [1.854, 0.885, 14.756], [2.261, 3.598, 5.989], [1.711, 7.484, 9.391], [8.988, 4.465, 5.762], [8.69, 6.038, 17.391], [9.456, 5.153, 11.735], [4.376, 2.462, 23.909], [4.585, 7.81, 20.494], [3.087, 4.216, 24.279], [5.973, 7.837, 19.017], [1.711, 4.214, 22.809], [0.588, 9.465, 22.513], [8.368, 5.958, 22.319], [8.363, 9.46, 22.318], [7.813, 2.762, 15.425], [4.373, 9.462, 23.91], [7.197, 0.685, 20.667], [5.842, 5.964, 22.512], [5.527, 7.713, 24.33], [9.769, 4.271, 20.437], [3.114, 9.463, 22.327], [5.954, 4.168, 19.043], [7.657, 5.365, 18.489], [0.722, 4.147, 18.991], [7.246, 2.432, 18.755], [8.332, 7.711, 24.271], [7.867, 7.532, 17.465], [7.216, 4.221, 20.691], [1.71, 7.716, 22.811], [7.209, 7.653, 20.572], [3.082, 0.713, 24.281], [3.28, 9.407, 20.161], [9.678, 7.762, 20.377], [4.378, 5.962, 23.907], [9.764, 0.712, 20.482], [6.962, 4.214, 22.804], [4.418, 0.661, 20.432], [10.773, 7.715, 24.334], [5.529, 4.213, 24.332], [3.084, 7.716, 24.283], [2.131, 7.709, 20.632], [1.95, 4.26, 20.666], [9.621, 9.462, 23.902], [3.118, 5.966, 22.326], [0.591, 2.465, 22.513], [5.837, 9.465, 22.514], [4.473, 4.275, 20.472], [9.623, 2.464, 23.903], [5.901, 0.758, 19.026], [0.734, 0.863, 19.068], [5.524, 0.714, 24.334], [3.392, 2.505, 20.254], [8.331, 0.716, 24.267], [10.771, 0.714, 24.331], [1.735, 9.207, 16.484], [7.413, 9.583, 18.626], [8.334, 4.216, 24.28], [3.593, 4.763, 15.959], [6.954, 0.715, 22.802], [8.365, 2.472, 22.319], [8.714, 9.46, 20.289], [0.594, 5.966, 22.518], [10.776, 4.212, 24.333], [2.419, 5.584, 18.523], [1.708, 0.714, 22.809], [9.623, 5.962, 23.905], [9.906, 9.814, 18.408], [2.003, 2.457, 18.8], [6.957, 7.714, 22.801], [2.066, 9.812, 18.337], [3.454, 6.082, 20.271], [4.82, 9.426, 18.629], [1.924, 0.628, 20.665], [3.116, 2.461, 22.327], [8.76, 6.009, 20.272], [5.839, 2.465, 22.514], [8.598, 2.492, 20.206], [10.028, 2.486, 18.702], [0.442, 4.844, 12.327], [3.127, 10.41, 15.257], [8.377, 0.191, 16.366], [2.078, 3.644, 10.231], [5.074, 6.076, 18.758], [1.213, 3.955, 13.841], [1.194, 5.52, 14.74], [9.995, 5.91, 18.401], [2.779, 3.946, 12.728], [0.997, 4.266, 16.888], [6.056, 8.724, 13.376], [5.892, 0.947, 16.88], [2.105, 2.487, 14.682], [4.775, 2.476, 18.799], [10.187, 3.14, 14.032], [5.178, 2.332, 14.601], [0.773, 0.415, 15.851], [8.98, 5.769, 15.863], [4.869, 0.264, 13.944], [8.792, 9.229, 17.069], [5.836, 4.008, 16.917], [8.19, 2.405, 13.325], [9.868, 7.101, 14.49], [2.27, 5.518, 16.668], [7.005, 7.475, 11.812], [6.191, 2.518, 16.056]]}, "run_times": ["melt and quench of 2 cells with the learned potential PET-MAD, 64 runs (170 atoms): 2,215 to 4,688 s each on 4 vCPUs (AMD EPYC, Intel Xeon).", "r²SCAN relaxation in VASP, 128 runs (170 atoms): 1,305 to 7,396 s each on 16 vCPUs (AMD EPYC, Intel Xeon).", "HSE06 single point in VASP, 4 runs (170 atoms): 1,923 to 3,424 s each on 16 vCPUs (AMD EPYC, Intel Xeon)."]}